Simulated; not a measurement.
{"formula": "LaGaO3", "space_group": "R-3c", "property": "point defect", "of": {"defect": "Mg on La's site"}, "method": {"name": "r²SCAN supercell at one k-point, searched from several starting structures in PBEsol, corrected for its size, and set against HSE06's band edges", "program": "VASP 6.6.1, with our DFT code for the band edges and the permittivity, and pydefect 0.10.1 for the correction", "known_error": "Twenty-four acceptors' levels were 0.26 eV from measured ones on average, and mostly too deep; formation energies were 0.5 eV off for Schottky and Frenkel pairs, nearly all in halides, and a like calculation of neutral oxygen vacancies was 0.8 eV off."}, "notes": ["Charges from +1 to −1 were calculated, in a supercell of 60 atoms whose images lie 9.5 Å apart. There, at one mean-value k-point, away from Γ, VASP relaxed eight defect structures with PBEsol, and then, with r²SCAN, the best at each charge that the defect held. A relaxation stops, often at its first step in the second functional, once it is predicted to gain under 4 meV more in the first or 8 meV in the second, and that gain is counted. One that runs out of steps may have up to 50 meV left. The size correction (after Kumagai and Oba) uses a static permittivity of 25 to 42 by axis.", "The remaining notes are on the crystal's structure and ground state.", "The gap in r²SCAN is typically 20 to 30% too narrow, by our tests."], "caution": "Some of these results are doubtful; see the notes after them.", "values": {"host_band_gap_eV": 5.47, "stable_charges": [1, -1], "further_charges_may_be_stable": true, "transition_levels": [{"charges": "+1/-1", "above_valence_band_eV": 0.87, "below_conduction_band_eV": 4.6}], "formation_energy_with_fermi_level_at_valence_band_top_eV": {"+1": 2.27, "-1": 4.02}, "formation_energy_with_fermi_level_in_mid_gap_eV": 1.28, "growth_for_these_energies": {"favours_the_defect": "most", "chemical_potentials_from_elements_at_0_K_eV": {"Mg": -4.85, "La": -7.77}, "in_equilibrium_with": ["O₂ gas at 1000 K and 1 bar", "solid MgO from the Materials Project", "solid MgGa₂O₄ from OQMD"]}}, "structure": {"cell": {"a": 5.531, "c": 13.351}, "sites": [["La", "6a", 0, 0, 0.25], ["Ga", "6b", 0, 0, 0], ["O", "18e", 0.4389, 0, 0.25]], "relaxed_in": "r²SCAN", "starting_structure": "a calculated one from the Materials Project"}, "ground_state": {"method": "r²SCAN", "program": "our DFT code", "energy_above_hull_meV_per_atom": 0, "magnetic_order": "none"}, "notes_on_the_results": {"notes": ["Aligned by the mean electrostatic potential, HSE06's valence-band top lies 0.75 eV below r²SCAN's, and its conduction-band bottom 0.28 eV above r²SCAN's, whose gap is 4.44 eV with the supercell's settings. Unless it is said below, a deep level stays put while those edges move, so its depth changes by that edge's shift.", "The level (+1/−1) takes more than one electron at once, but there the charge 0 lies 0.09 eV higher with its hole self-trapped (and its self-interaction taken out), so near that a negative U isn't shown.", "At a charge of −1, it has 6 O at 2.08 to 2.95 Å, where La had 9 O at 2.43 to 2.76 Å (of which 3 O are now 2.97 to 3.06 Å away). At a charge of +1, it has 6 O at 2.05 to 2.84 Å, where La had 9 O at 2.43 to 2.76 Å (of which 3 O are now 3.08 to 3.17 Å away), and lies 0.6 Å off the site, and one O atom has moved 1.3 Å towards the defect's site.", "The following capture's numbers are only for information, and aren't settled, since one of its two states is never stable. At a charge of 0 the defect can capture an electron from the conduction-band bottom, which frees 4.69 eV. The atoms then move, by 4.3 amu^½ Å in mass-weighted distance, and give 1.13 eV to phonons, so the emission peaks at 3.56 eV. Of that relaxation, 0.39 eV is the correction for the cell's size, mostly for the ions' polarisation beyond it. The motion and its forces are only those within the cell. By the forces that set off that motion, the phonons' mean energy is 56 meV, and so the Huang–Rhys factor is 20. That makes the band 0.59 eV wide at half its height in the cold, and 0.66 eV at 300 K. The two states' parabolas cross 2.8 eV up, which is the classical barrier to capture without light. Any error in HSE06's gap passes into these energies. This capture is at the level (0/−1), 0.78 eV above the valence-band top and 4.69 eV below the conduction-band bottom. That isn't among the levels above, since the state at a charge of 0 misses being stable by 0.09 eV where it comes nearest. In that state the hole traps itself. It is shared by two O, which close from 2.68 to 2.47 Å and hold 50% and 23% of its orbital.", "Much of the conduction-band bottom lies on La, whose 4f levels r²SCAN misplaces, so the defect's levels are less sure than usual.", "With the Fermi level at the valence-band top, the formation energy is 3.24 eV at a charge of 0. By these runs that charge is never stable.", "O₂ is taken as no richer than at 1000 K and 1 bar, and all else is at 0 K. With the Fermi level less than 1.45 eV below the conduction-band bottom its energy is below zero, so it would form until it had pushed the Fermi level back.", "Places off the site weren't searched at a charge of −1, and so small an ion may lie lower at one. This Mg has no valence electron left to give once the defect's charge is −1, so at +1 the further holes are on the host's atoms, some of which may have formed a new bond. Only the nearest neighbours are listed, so longer bonds may be left out. HSE06 often makes so wide a gap too narrow, by a few tenths of an eV or, in the widest, by over 2 eV, so levels may lie further from one edge or both than is given, and one just inside the true gap may be missed. The edges' error also passes into the formation energies of charged states, and of those with a shallow or localised carrier.", "Another form of this crystal is 1 meV per atom lower, so this one may be unstable to a distortion that this supercell can't hold."]}, "run_times": {"this_property": ["Our DFT code, r²SCAN single point (10 atoms, 80 k-points): 5 s on 4 vCPUs (AMD EPYC).", "Our DFT code, HSE06 single point with band energies (10 atoms, 50 k-points, bands at 1 k-point): 29 s on 16 vCPUs (AMD EPYC).", "Our DFT code, r²SCAN single point with band energies (10 atoms, 243 k-points, bands at 4 k-points): 6 s on 4 vCPUs (AMD EPYC).", "Our DFT code, r²SCAN DFPT Γ-point phonons, permittivity and Born charges with their ground state (10 atoms, 80 k-points, further k-points of its own for the field's response): 20 s on 16 vCPUs (AMD EPYC).", "pydefect, finite-size charge corrections, 17 runs: 2 to 3 s each on 4 vCPUs (AMD EPYC), summing to 43 s.", "Its runs, timed or not, include those on the perfect crystal, and any on an element, but not those behind its hull of competing phases."]}}